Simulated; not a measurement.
{"formula": "BeSiN2", "space_group": "Pna2_1", "property": "relaxed structure and ground state", "method": {"name": "r²SCAN+D3", "program": "dft", "in_general": "The crystal is relaxed with density functional theory in a plane-wave PAW code, using r²SCAN+D3, with spin. That is r²SCAN, a meta-GGA functional, with the D3(BJ) correction for dispersion forces. DFT starts from a learned potential's guess (PET-MAD or PET-OMat) where that lies near the starting structure, and from the starting structure too where the guess goes far. A few collinear magnetic orders are tried wherever a moment survives, and the relaxation keeps the starting symmetry unless such an order lowers it. All this is at 0 K, for perfectly ordered crystals, without zero-point energy, spin–orbit coupling or a Hubbard U. D3 adds an attraction between pairs of atoms, whose strength goes by their elements and their numbers of neighbours. It is used with Becke–Johnson damping and without its three-body term. D4 has one, but its pair terms differ too, since they depend on charges and have other fitted numbers. In the binding between layers, chains or molecules, that difference outweighed the triples in about half of 38 crystals that we compared. For some elements the pairs' strength can change abruptly with the number of neighbours, which put steps of up to 75 meV per atom in the energies of their measured crystals as we scaled the cells. Such steps turned up with Cr, Mn, Fe, Co, Ni, Ge, Mo, Tc, Ru, Pd, In, Sn, W, Re, Tl and Pb, though seldom with some of them."}, "values": {"volume_Å3_per_atom": 8.24, "density_g_per_cm3": 3.28, "formation_energy_eV_per_atom": -1.452, "band_gap_eV": 5.79, "least_direct_gap_eV": 5.95, "magnetic_order": "none"}, "structure": {"cell": {"a": 4.954, "b": 5.72, "c": 4.656}, "sites": [["Be", "4a", 0.0829, 0.1252, 0], ["Si", "4a", 0.0854, 0.625, -0.0004], ["N", "4a", 0.0843, 0.1277, 0.3791], ["N", "4a", 0.0794, 0.6225, 0.3744]], "relaxed_in": "r²SCAN+D3", "starting_structure": "a measured one from the Crystallography Open Database", "before_relaxation": {"space_group": "Pna2_1", "cell": {"a": 4.977, "b": 5.747, "c": 4.674}, "sites": [["Be", "4a", 0.083, 0.125, 0], ["Si", "4a", 0.083, 0.625, 0], ["N", "4a", 0.083, 0.125, 0.376], ["N", "4a", 0.083, 0.625, 0.376]]}}, "measured": ["Measured at an unlisted temperature: a = 4.977 Å, b = 5.747 Å and c = 4.674 Å (Eckerlin, Zeitschrift für anorganische und allgemeine Chemie 353, 225, 1967; COD 1535904). The relaxed volume is 1.3% smaller. In the measured cell, the relaxed fractional coordinates put every atom within 0.03 Å of its measured place."], "notes_on_the_results": {"notes": ["Relaxed BeSiN₂: space group Pna2_1, 16 atoms in the primitive cell, 8.24 Å³ per atom, 3.28 g/cm³", "Neighbours: Be has 4 N (1 at 1.75, 2 at 1.76 and 1 at 1.77 Å) [BeN₄ tetrahedron]. Si has 4 N (2 at 1.73, 1 at 1.74 and 1 at 1.75 Å) [SiN₄ tetrahedron]. N1 has 2 Si at 1.73 and 1.74 Å and 2 Be at 1.76 Å. N2 has 2 Si at 1.73 and 1.75 Å and 2 Be at 1.75 and 1.77 Å. The shortest Be–Si distance is 2.85 Å, Be–Be 2.85 Å and Si–Si 2.86 Å.", "Formation energy: −1.452 eV per atom, from hcp Be (space group P6_3/mmc), Si (space group Fd-3m) and N₂ molecules.", "Magnetism: no moments survive from a start with parallel spins.", "Band gap (r²SCAN+D3): 5.79 eV, indirect, from Γ to a point near k = (0, 0.35, 0). The least direct gap is 5.95 eV, at a point near k = (0, 0.28, 0). Here k is in the reciprocal axes of the conventional cell."]}, "run_times": {"this_calculation": ["r²SCAN+D3 single point, 2 runs (16 atoms): 16 s (72 k-points, spin-polarised) and 25 s (300 k-points) on 4 vCPUs (AMD EPYC).", "r²SCAN+D3 relaxation (16 atoms, 72 k-points, 5 steps): 16 s on 4 vCPUs (AMD EPYC).", "r²SCAN+D3 single point with band energies (16 atoms, 72 k-points, bands at 114 k-points): 7 s on 16 vCPUs (AMD EPYC).", "r²SCAN+D3 single point with band energies, 2 runs (16 atoms, 72 k-points): 11 s (bands at 7 k-points) and 17 s (bands at 24 k-points) on 4 vCPUs (AMD EPYC).", "s-dftd3, D3 dispersion energies at several volumes (16 atoms): 2 s on 4 vCPUs (AMD EPYC).", "Together these used 7.7 vCPU-minutes."]}}